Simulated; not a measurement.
{"formula": "Rb8ThMo6O24", "space_group": "C2/c", "property": "orbital make-up of the electronic states", "method": {"name": "r²SCAN, with Löwdin's projections of the states", "program": "our DFT code", "known_error": "In our tests on 61 crystals, our DFT code and VASP agreed within 0.05 eV on a centre and 1 point on a share nine times in ten, but another choice of orbitals often changes a share by 10 to 60% of itself, and typically moves a centre by 0.1 eV, or by 0.3 for an early metal's d and 0.7 for a metal's p."}, "notes": ["Our DFT code projects the states on free atoms' orbitals, made orthogonal by Löwdin's method, and our own script averages over energy, so counts and shares are approximate.", "A shell's centre is the mean energy of the middle 80% of its filled states, over all its element's atoms, and its marks are the means around their 10% and 90% points. Its count includes its share of the bonds, so a formally empty shell has one too.", "What a shell has below the lowest energy that is counted, as in the 2s bands of N, O and F, is left out, so its count can be short.", "Energies are from the valence-band top, and states are counted down to −12 eV, or −17 for Rb 4p. A shell may have gaps between its marks, so its centre is a mean and needn't be a level. Weight in a distant band can pull a mark far out, and the centre too.", "The shares of the highest filled and the lowest empty state are means over any states that are degenerate with them. Those within 0.3 eV can differ, since a flatter band nearby can outweigh that state.", "In reality the 5f states of Th are much changed by spin–orbit coupling and by correlation, which are left out, so their figures are only a rough guide.", "The rest of the states lies in shells that aren't named, such as most elements' outer s, or in no orbital, as between the atoms. Most metals' empty p shells aren't projected on, so their neighbours' counts and shares take in part of that weight.", "The d shell of Th is wide enough to take in part of the neighbours' states, so its weight in the filled states can be too high.", "The f shell of Th is empty in the free atom, so its count is mixed in from other states, and its weight in the filled states depends much on the projection.", "r²SCAN puts the empty f levels of Th too low, so their share of the lowest empty states can be too high.", "These states are calculated without spin–orbit coupling, which would split Rb 4p, Th 5f and Th 6d.", "The remaining notes are on the crystal's structure and ground state.", "In a wide-gap oxide of Ti, V, Nb, Ta, Mo or W, the gap in r²SCAN is typically 0 to 15% below the measured edge of absorption, by our tests."], "structure": {"cell": {"a": 10.732, "b": 18.042, "c": 15.07, "beta": 103.33}, "sites": [["Rb", "4e", 0, 0.0849, 0.25], ["Rb", "4e", 0, 0.4092, 0.25], ["Rb", "8f", 0.0773, 0.2472, 0.046], ["Rb", "8f", 0.1015, 0.4214, 0.5456], ["Rb", "8f", 0.1095, 0.0761, 0.5501], ["Th", "4e", 0, 0.7303, 0.25], ["Mo", "8f", 0.192, 0.4076, 0.8547], ["Mo", "8f", 0.2031, 0.0848, 0.8428], ["Mo", "8f", 0.2079, 0.249, 0.3499], ["O", "8f", 0.1203, 0.1739, 0.8299], ["O", "8f", 0.1186, 0.2443, 0.6363], ["O", "8f", 0.1237, 0.0217, 0.899], ["O", "8f", 0.1246, 0.3271, 0.8958], ["O", "8f", 0.1247, 0.4873, 0.8902], ["O", "8f", 0.1358, 0.3852, 0.7359], ["O", "8f", 0.1371, 0.2504, 0.2335], ["O", "8f", 0.1387, 0.4052, 0.094], ["O", "8f", 0.1414, 0.0928, 0.105], ["O", "8f", 0.1527, 0.3254, 0.4019], ["O", "8f", 0.1624, 0.1679, 0.3988], ["O", "8f", 0.2076, 0.0465, 0.7369]], "relaxed_in": "r²SCAN", "starting_structure": "a measured one from the Crystallography Open Database"}, "values": {"filled_shells": {"Rb 4p": {"electrons_per_atom": 6.0, "centre_eV": -8.06, "lower_mark_eV": -8.4, "upper_mark_eV": -7.7}, "Th 6d": {"electrons_per_atom": 1.3, "centre_eV": -2.78, "lower_mark_eV": -3.9, "upper_mark_eV": -1.2}, "Th 5f": {"electrons_per_atom": 0.6, "centre_eV": -1.63, "lower_mark_eV": -3.3, "upper_mark_eV": -0.6}, "Mo 4d": {"electrons_per_atom": 3.5, "centre_eV": -3.17, "lower_mark_eV": -3.8, "upper_mark_eV": -2.7}, "O 2p": {"electrons_per_atom": 4.8, "centre_eV": -1.5, "lower_mark_eV": -3.4, "upper_mark_eV": -0.2}}, "shares_within_0.3_eV_of_the_valence_band_top_percent": {"O 2p": 98, "the rest": 2}, "shares_within_0.3_eV_of_the_conduction_band_bottom_percent": {"Mo 4d": 54, "O 2p": 33, "Th 5f": 4, "Th 6d": 1, "the rest": 7}, "shares_of_the_highest_filled_state_percent": {"O 2p": 98, "the rest": 2}, "shares_of_the_lowest_empty_state_percent": {"Mo 4d": 53, "O 2p": 30, "Th 5f": 8, "Th 6d": 3, "the rest": 7}}, "ground_state": {"method": "r²SCAN", "program": "our DFT code", "energy_above_hull_meV_per_atom": 0, "magnetic_order": "none"}, "notes_on_the_results": {"notes": ["The highest energy at which Rb 4p holds most of the states is −7.64 eV, and the next band begins 3.60 eV above that."]}, "run_times": {"this_property": ["Our DFT code, r²SCAN single point with density of states (78 atoms, 3×3×3 k-mesh, 144-point k-mesh for the density of states): 6.1 min on 16 vCPUs (AMD EPYC)."]}}